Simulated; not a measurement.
{"formula": "Sr3Ag2Zn2", "space_group": "C2/m", "property": "electric field gradients and quadrupole couplings", "method": {"name": "r²SCAN", "program": "dft", "known_error": "In our tests on 74 crystals, 83 quadrupole couplings of various elements lay typically 10% from the measured ones, and within 25% four times in five, though small ones can be far off."}, "notes": ["The gradients are for atoms at rest. Vzz is the tensor's principal value of largest size. A coupling is the size of eQVzz/h, for the isotope's tabulated quadrupole moment Q (Stone, IAEA, INDC(NDS)-0833, 2021). A site's number counts its element's sites in the structure's order."], "caution": "Some of these results are doubtful; see the notes after them.", "structure": {"cell": {"a": 11.863, "b": 4.481, "c": 8.403, "beta": 113.49}, "sites": [["Sr", "2a", 0, 0, 0], ["Sr", "4i", 0.1816, 0, 0.6428], ["Ag", "4i", 0.4826, 0, 0.6646], ["Zn", "4i", 0.2993, 0, 0.0582]], "relaxed_in": "r²SCAN", "starting_structure": "a calculated one from the Alexandria database"}, "values": {"sites": {"Sr1": {"Vzz_1e21_V_per_m2": -4.63, "asymmetry": 0.35, "isotope": "87Sr", "quadrupole_coupling_size_MHz": 34.1, "highest_NQR_line_MHz": 5.63}, "Sr2": {"Vzz_1e21_V_per_m2": 2.23, "asymmetry": 0.27, "isotope": "87Sr", "quadrupole_coupling_size_MHz": 16.4, "highest_NQR_line_MHz": 2.72}, "Ag": {"Vzz_1e21_V_per_m2": -5.74, "asymmetry": 0.98}, "Zn": {"Vzz_1e21_V_per_m2": 4.3, "asymmetry": 0.66, "Vzz_axis": "at 84° to its shortest bond (to Zn)", "isotope": "67Zn", "quadrupole_coupling_size_MHz": 12.7, "highest_NQR_line_MHz": 3.55}}}, "ground_state": {"method": "r²SCAN", "program": "dft", "energy_above_hull_meV_per_atom": 23, "magnetic_order": "none"}, "notes_on_the_results": {"notes": ["At Sr1, Sr2 and Ag, a coarser mesh of k-points may change the gradient by up to a quarter, or by 0.04 × 10²¹ V/m² where it is small.", "Where the asymmetry is near 1, Vzz's sign and axis say little."]}, "run_times": {"this_property": ["r²SCAN single point with electric field gradients, 2 runs (7 atoms): 16 s (972 k-points) and 27 s (1,944 k-points) on 16 vCPUs (AMD EPYC)."]}}